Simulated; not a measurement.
{"formula": "Mn2NiRh5B2", "space_group": "P4/mbm", "property": "relaxed structure and formation energy", "method": {"name": "r²SCAN", "program": "dft", "known_error": "On magnetic metals in our tests, it missed measured formation enthalpies by 0.08 eV per atom and volumes by 2% on average. Its competing phases and elements may have used any of our builds. Put on one zero, their energies agreed within 0.13 meV per atom in nine of ten, but about one magnetic run in fifty ended in another state."}, "notes": ["A learned potential took the relaxation's first steps, and DFT finished it. No distortion of lower symmetry was looked for, except any that an order of spins or orbitals brings, so the crystal may be unstable against one.", "The hull is built from a list of measured and predicted phases of these elements, in the same method. Most of those were relaxed by a learned potential and then loosely by DFT, which in a few left the potential's cell as it was.", "In our tests the cohesive energies of 22 transition metals missed by 0.4 eV per atom on average, and a compound carries its elements' errors in proportion.", "The states at the Fermi level are averaged over about 0.1 eV.", "A label such as Rh1 counts that element's sites, in the structure's order.", "Our list of phases has no other structure of this formula, so none was compared.", "r²SCAN can give a metal moments that are too large, or that the real one lacks, and can choose the wrong order."], "structure": {"cell": {"a": 9.241, "c": 2.874}, "sites": [["Mn", "4g", 0.1774, 0.6774, 0], ["Ni", "2a", 0, 0, 0], ["Rh", "2c", 0, 0.5, 0.5], ["Rh", "8j", 0.0699, 0.2139, 0.5], ["B", "4g", 0.3721, 0.8721, 0]], "relaxed_in": "r²SCAN", "before_relaxation": {"source": "a calculated one from the Alexandria database", "space_group": "P4/mbm", "cell": {"a": 9.298, "c": 2.912}, "sites": [["Mn", "4g", 0.1776, 0.6776, 0], ["Ni", "2a", 0, 0, 0], ["Rh", "2c", 0, 0.5, 0.5], ["Rh", "8j", 0.0703, 0.2142, 0.5], ["B", "4g", 0.3719, 0.8719, 0]]}}, "values": {"formation_energy_eV_per_atom": -0.4, "energy_above_hull_meV_per_atom": 0, "cohesive_energy_eV_per_atom": 5.47, "band_gap_eV": 0.0, "states_at_fermi_level_per_eV_per_atom": 0.46, "unenhanced_sommerfeld_coefficient_mJ_per_K2_per_mol_of_atoms": 1.08, "density_g_per_cm3": 9.54, "volume_Å3_per_atom": 12.27, "magnetic_order": "ferrimagnetic", "kind_of_order_is_decided_in_this_method": true, "net_moment_μB_per_formula_unit": 1.6, "dimensions_of_bonding": 3, "is_polar": false, "nearest_neighbours_Å": {"Rh–B": 2.12, "Ni–Rh": 2.53, "Mn–B": 2.54}, "neighbours": {"Mn": "3 B (1 at 2.54 and 2 at 2.86 Å), 10 Rh (2 at 2.73, 4 at 2.76 and 4 at 2.88 Å) and 2 Mn at 2.87 Å", "Ni": "8 Rh at 2.53 Å and 2 Ni at 2.87 Å", "Rh1": "4 B at 2.20 Å, 6 Rh (4 at 2.72 and 2 at 2.87 Å) and 4 Mn at 2.73 Å", "Rh2": "2 B at 2.12 Å (85° apart), 2 Ni at 2.53 Å, 6 Rh at 2.72 to 2.94 Å and 4 Mn (2 at 2.76 and 2 at 2.88 Å)", "B": "6 Rh (4 at 2.12 and 2 at 2.20 Å) and 3 Mn (1 at 2.54 and 2 at 2.86 Å)"}, "shortest_distances_of_other_pairs_Å": {"Mn–Ni": 3.4}, "lowest_mixture_of_other_formulas": [{"formula": "Mn3Rh5B2", "space_group": "P4/mbm", "share_of_atoms": 0.617, "formation_energy_eV_per_atom": -0.489, "structure_is_by_analogy": true}, {"formula": "Ni3B", "space_group": "Pnma", "share_of_atoms": 0.133, "formation_energy_eV_per_atom": -0.241, "structure_is_from": "the Materials Project"}, {"formula": "Rh2B", "space_group": "P2_1/m", "share_of_atoms": 0.13, "formation_energy_eV_per_atom": -0.316, "structure_is_from": "our own calculations"}, {"formula": "MnRh7", "space_group": "Fm-3m", "share_of_atoms": 0.12, "formation_energy_eV_per_atom": -0.129, "structure_is_by_analogy": true}], "energy_above_that_mixture_meV_per_atom": -9}, "notes_on_the_results": {"notes": ["The formation energy is relative to antiferromagnetic δ-Mn (lower in r²SCAN than its usual form), ferromagnetic fcc Ni, fcc Rh and α-rhombohedral B."]}, "run_times": {"relaxation_and_ground_state": ["The learned potential PET-OMat, first guess at the structure, which DFT may not use (20 atoms): 11 s on 4 vCPUs (Intel Xeon).", "r²SCAN single point, 5 runs (20 atoms, spin-polarised): from 45 s (40 k-points) to 60 s (144 k-points, light settings) on 4 vCPUs (Intel Xeon), summing to 4.1 min.", "r²SCAN single point, 15 runs (spin-polarised): from 20 s (20 atoms, 162 k-points, light settings) to 2.1 min (40 atoms, 180 k-points) on 16 vCPUs (Intel Xeon), summing to 14 min.", "r²SCAN relaxation, 4 runs (spin-polarised, 5 steps): from 31 s (20 atoms, 144 k-points) to 2.0 min (40 atoms, 81 k-points) on 16 vCPUs (Intel Xeon), summing to 5.3 min.", "r²SCAN single point with band energies (40 atoms, 180 k-points, bands at 101 k-points, spin-polarised): 4.8 min on 16 vCPUs (Intel Xeon).", "Together these used 6.7 vCPU-hours."]}}